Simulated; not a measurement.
{"material": "amorphous Zr₀.₉Ti₀.₁O₂ on Si", "family": "amorphous insulators on silicon, germanium and other cubic channels", "design": {"channel": "Si", "host": "Zr", "guest": "Ti", "share": 0.1, "nitrogen": 0}, "what": "one periodic stack of amorphous Zr₀.₉Ti₀.₁O₂ and Si(001), with two interfaces", "formula": "Ti4Zr33O90Si88", "method": "A stack is periodic, with two abrupt interfaces on Si(001), and has no native oxide, interlayer, hydrogen or fixed charge. The insulator has just enough extra anions to take the electrons of the faces' cut bonds. The insulator was melted and quenched between the faces by the learned potential PET-MAD, with every mass set to 25 u, under restraints that keep the channel whole, its back bonds free of anions, the anions apart and the film unpolarised. Then r²SCAN relaxed it for up to about eight steps at one k-point, with the channel's inner planes held, and lined up the two sides by the potentials at their atoms. The insulator's edges are medians over 6 cells of the glass alone, which PET-MAD quenched and r²SCAN relaxed. They are from PBE0 with 1/ε∞ of exact exchange, in one snapshot of PET-MAD's zero-point and 300 K vibrations. The channel's edges are HSE06's at r²SCAN's lattice, with the valence edge raised as spin–orbit coupling raises r²SCAN's. The code is our DFT code, but for the channel's lattice and spin–orbit shift and the glass's ε∞, which are VASP's.", "check_against_measurements": {"summary": "This method failed its check, against internal photoemission from one group on 12 channels and photoemission from seven groups on silicon. Between channels, a change in the insulator's conduction edge over the channel's valence edge was 0.68 eV off (root mean square), where 0.5 was allowed and predicting no change gives 0.70. A change of insulator was 0.69 eV off for electrons, against 0.64, and 0.87 for holes, against 0.92. Without silica, both were about twice as far off as predicting no change. Against internal photoemission, the conduction edges of insulators other than silica lay 0.5 eV too low on silicon, on average, and 0.5 eV too high on germanium. Barriers for holes were 0.7 eV too high on average, and Al₂O₃'s and HfO₂'s on silicon 0.9 to 2.3 eV too high. Nine of the alloy channels weren't compared, SiGe among them. The channel's gap, which the barrier for electrons subtracts, is unchecked, as are the density, the permittivity and the bonds.", "properties": {}}, "caveats": ["The potential feels no long-range field, and it sets where the ions near the interface end up, and so the interface's dipole. Melting eight pairs again in r²SCAN moved their mean barriers by up to 0.7 eV, and the standard errors leave that out.", "A stack has a gap if r²SCAN gives it over 0.3 eV at its one k-point. The others are averaged in, and the mean is unsound if they are the majority.", "By our own rule, a cell is partly crystallised if its cations' strongest Bragg peak is over half a perfect crystal's. Glassy ones have 0.15 to 0.4 of it, and some lie between.", "The hybrid's gaps of these glasses can miss those of real films by about 2 eV either way. Silica's is 9.9 eV against a measured 8.9 (Afanas'ev and Stesmans, 2000)."], "why_null": "On silicon, melts by this potential put the conduction edges of Al₂O₃, AlN and ZrO₂ 0.9 to 1.7 eV below those from internal photoemission, so such melts' barriers are left null where the cations are mostly Al or mostly Zr.", "against_photoemission": "This very pair wasn't compared. In the check's ZrO₂ on Si, the insulator's conduction edge over the channel's valence edge is 0.57 eV below the median of 3 series of measurements (whose values span 1.0 eV), and the barrier for holes is 0.30 eV above the median of 3 series of measurements (whose values span 0.6 eV). This design may miss by another amount.", "this_stack": {"electron_barrier_ev": null, "hole_barrier_ev": null, "r2scan_gap_at_one_k_point_ev": 0.851}, "mean_of_all_stacks": {"electron_barrier_ev": null, "hole_barrier_ev": null, "percent_with_a_gap": 100.0}, "partly_crystallised": false, "strongest_bragg_peak_of_the_cations": 0.224, "mean_atom_of_the_channel_faces": {"bonds_to_insulator_anions": 2.0, "bonds_to_insulator_cations": 0.0, "bonds_along_the_face": 0.0, "share_with_under_four_bonds": 0.0}, "largest_force_left_ev_angstrom": 0.12, "quench_ps": 13.8, "structure_from_learned_potential": {"lattice_angstrom": [[10.88, 0.0, 0.0], [0.0, 10.88, 0.0], [0.0, 0.0, 30.308]], "sites_fractional": [["Si", 0.9795, 0.974, 0.4539], ["Si", 0.2685, 0.2709, 0.4483], ["Si", 0.0005, 0.5032, 0.4366], ["Si", 0.1972, 0.7105, 0.4509], ["Si", 0.5041, 0.0021, 0.4526], ["Si", 0.7942, 0.3051, 0.4537], ["Si", 0.4675, 0.4829, 0.4545], ["Si", 0.7616, 0.7762, 0.448], ["Si", 0.1316, 0.3719, 0.3995], ["Si", 0.3779, 0.1258, 0.4063], ["Si", 0.1161, 0.8699, 0.4056], ["Si", 0.3655, 0.626, 0.4082], ["Si", 0.6259, 0.3829, 0.4096], ["Si", 0.8785, 0.1329, 0.411], ["Si", 0.6238, 0.8839, 0.4026], ["Si", 0.8653, 0.6327, 0.4011], ["Si", 0.9997, 0.2452, 0.3596], ["Si", 0.2489, 0.9982, 0.3617], ["Si", 0.9977, 0.7517, 0.3576], ["Si", 0.2544, 0.503, 0.358], ["Si", 0.5052, 0.2515, 0.3615], ["Si", 0.7546, 0.0089, 0.3607], ["Si", 0.4969, 0.7493, 0.3615], ["Si", 0.7432, 0.5006, 0.3592], ["Si", 0.125, 0.125, 0.3141], ["Si", 0.375, 0.375, 0.3141], ["Si", 0.125, 0.625, 0.3141], ["Si", 0.375, 0.875, 0.3141], ["Si", 0.625, 0.125, 0.3141], ["Si", 0.875, 0.375, 0.3141], ["Si", 0.625, 0.625, 0.3141], ["Si", 0.875, 0.875, 0.3141], ["Si", 0.0, 0.0, 0.2692], ["Si", 0.25, 0.25, 0.2692], ["Si", 0.0, 0.5, 0.2692], ["Si", 0.25, 0.75, 0.2692], ["Si", 0.5, 0.0, 0.2692], ["Si", 0.75, 0.25, 0.2692], ["Si", 0.5, 0.5, 0.2692], ["Si", 0.75, 0.75, 0.2692], ["Si", 0.125, 0.375, 0.2244], ["Si", 0.375, 0.125, 0.2244], ["Si", 0.125, 0.875, 0.2244], ["Si", 0.375, 0.625, 0.2244], ["Si", 0.625, 0.375, 0.2244], ["Si", 0.875, 0.125, 0.2244], ["Si", 0.625, 0.875, 0.2244], ["Si", 0.875, 0.625, 0.2244], ["Si", 0.0, 0.25, 0.1795], ["Si", 0.25, 0.0, 0.1795], ["Si", 0.0, 0.75, 0.1795], ["Si", 0.25, 0.5, 0.1795], ["Si", 0.5, 0.25, 0.1795], ["Si", 0.75, 0.0, 0.1795], ["Si", 0.5, 0.75, 0.1795], ["Si", 0.75, 0.5, 0.1795], ["Si", 0.125, 0.125, 0.1346], ["Si", 0.375, 0.375, 0.1346], ["Si", 0.125, 0.625, 0.1346], ["Si", 0.375, 0.875, 0.1346], ["Si", 0.625, 0.125, 0.1346], ["Si", 0.875, 0.375, 0.1346], ["Si", 0.625, 0.625, 0.1346], ["Si", 0.875, 0.875, 0.1346], ["Si", 0.9949, 0.0017, 0.0904], ["Si", 0.2548, 0.2503, 0.087], ["Si", 0.0002, 0.4964, 0.0879], ["Si", 0.2542, 0.7478, 0.091], ["Si", 0.5041, 0.9954, 0.0869], ["Si", 0.753, 0.2483, 0.089], ["Si", 0.5006, 0.4952, 0.0906], ["Si", 0.7564, 0.7481, 0.0872], ["Si", 0.1298, 0.3782, 0.0409], ["Si", 0.3794, 0.1211, 0.0408], ["Si", 0.1252, 0.8754, 0.0501], ["Si", 0.3791, 0.6211, 0.0464], ["Si", 0.622, 0.3693, 0.0454], ["Si", 0.8759, 0.1242, 0.042], ["Si", 0.6366, 0.8735, 0.0399], ["Si", 0.877, 0.6169, 0.0403], ["Si", 0.0274, 0.2256, 0.9991], ["Si", 0.225, 0.0108, 0.002], ["Si", 0.0336, 0.7322, 0.0036], ["Si", 0.2399, 0.5255, 0.9966], ["Si", 0.5251, 0.2286, 0.996], ["Si", 0.7388, 0.0216, 0.9918], ["Si", 0.5209, 0.7243, 0.0015], ["Si", 0.7176, 0.5099, 0.9985], ["Zr", 0.2045, 0.942, 0.6506], ["O", 0.7246, 0.6162, 0.8322], ["O", 0.3687, 0.7724, 0.7878], ["O", 0.6209, 0.7405, 0.7576], ["O", 0.9391, 0.878, 0.6094], ["O", 0.7277, 0.9975, 0.8208], ["O", 0.0541, 0.8992, 0.7036], ["O", 0.1381, 0.7133, 0.8868], ["O", 0.3099, 0.8632, 0.8651], ["O", 0.5637, 0.5814, 0.6953], ["O", 0.8763, 0.8411, 0.8582], ["O", 0.0476, 0.0077, 0.4994], ["Zr", 0.2907, 0.7841, 0.9237], ["O", 0.0143, 0.615, 0.5972], ["O", 0.3474, 0.5311, 0.7334], ["Zr", 0.9318, 0.7071, 0.9049], ["Zr", 0.5485, 0.8926, 0.6328], ["Ti", 0.2989, 0.2226, 0.8174], ["O", 0.502, 0.5363, 0.5038], ["Zr", 0.3728, 0.4676, 0.8889], ["O", 0.7612, 0.5566, 0.5715], ["O", 0.316, 0.4423, 0.631], ["O", 0.5822, 0.8097, 0.8469], ["O", 0.2669, 0.9939, 0.7169], ["O", 0.6022, 0.3634, 0.6628], ["Ti", 0.6852, 0.4412, 0.6164], ["O", 0.8783, 0.5744, 0.7392], ["Zr", 0.8639, 0.929, 0.6852], ["O", 0.04, 0.1067, 0.7664], ["O", 0.5664, 0.4578, 0.8742], ["O", 0.8681, 0.8737, 0.4644], ["O", 0.0828, 0.3983, 0.6484], ["Zr", 0.2197, 0.7152, 0.8264], ["Zr", 0.2097, 0.4534, 0.7733], ["O", 0.7966, 0.2688, 0.7785], ["O", 0.4456, 0.807, 0.6813], ["Zr", 0.6389, 0.1918, 0.5445], ["O", 0.5389, 0.5088, 0.5924], ["O", 0.2232, 0.7596, 0.6257], ["O", 0.3755, 0.0008, 0.6433], ["Zr", 0.6085, 0.6522, 0.8849], ["O", 0.3539, 0.3129, 0.7717], ["O", 0.4588, 0.8997, 0.4887], ["O", 0.4535, 0.7784, 0.9583], ["Zr", 0.6107, 0.6347, 0.5474], ["O", 0.2762, 0.056, 0.8041], ["O", 0.9808, 0.7938, 0.9589], ["Zr", 0.7337, 0.6646, 0.7087], ["O", 0.4925, 0.2895, 0.5494], ["O", 0.4874, 0.2846, 0.948], ["O", 0.6948, 0.7911, 0.5814], ["Zr", 0.4327, 0.0836, 0.7038], ["O", 0.4122, 0.6482, 0.8902], ["Ti", 0.8912, 0.0261, 0.5846], ["O", 0.7417, 0.2823, 0.5025], ["O", 0.2099, 0.2016, 0.4897], ["Zr", 0.2151, 0.2705, 0.6412], ["O", 0.2327, 0.7655, 0.4984], ["Zr", 0.1697, 0.5765, 0.6288], ["Zr", 0.8608, 0.6968, 0.6108], ["Zr", 0.4904, 0.4006, 0.7162], ["O", 0.2716, 0.5854, 0.5653], ["O", 0.5856, 0.0474, 0.6667], ["O", 0.2507, 0.9326, 0.9575], ["O", 0.3621, 0.3787, 0.4682], ["Zr", 0.5527, 0.2144, 0.8887], ["O", 0.8483, 0.815, 0.7514], ["Zr", 0.1551, 0.1068, 0.5428], ["O", 0.9973, 0.1459, 0.5707], ["O", 0.4954, 0.0526, 0.8713], ["O", 0.7757, 0.0616, 0.7226], ["O", 0.8521, 0.3013, 0.6874], ["Zr", 0.0194, 0.7213, 0.7364], ["O", 0.955, 0.1359, 0.8552], ["Zr", 0.9705, 0.2515, 0.8024], ["O", 0.5958, 0.2509, 0.8228], ["O", 0.9802, 0.2698, 0.9512], ["O", 0.5556, 0.0194, 0.5782], ["O", 0.6081, 0.6083, 0.9839], ["O", 0.7967, 0.9887, 0.9437], ["O", 0.5749, 0.2184, 0.7248], ["O", 0.6861, 0.7392, 0.4939], ["O", 0.0507, 0.3748, 0.7488], ["Zr", 0.6962, 0.4116, 0.817], ["O", 0.1331, 0.1066, 0.6435], ["Ti", 0.1521, 0.9908, 0.7624], ["O", 0.0957, 0.5997, 0.4619], ["O", 0.605, 0.4521, 0.7638], ["Zr", 0.7121, 0.1986, 0.6708], ["O", 0.5061, 0.0165, 0.767], ["O", 0.9052, 0.4074, 0.4618], ["O", 0.1034, 0.6015, 0.6936], ["Zr", 0.8252, 0.0342, 0.8791], ["O", 0.7921, 0.5393, 0.654], ["O", 0.2792, 0.5234, 0.833], ["Zr", 0.4527, 0.6978, 0.7315], ["O", 0.4757, 0.7777, 0.5675], ["O", 0.3564, 0.2481, 0.6865], ["Zr", 0.4459, 0.9304, 0.8251], ["Zr", 0.2898, 0.7772, 0.5592], ["O", 0.1561, 0.6513, 0.9842], ["O", 0.6267, 0.1213, 0.9827], ["Zr", 0.6706, 0.1266, 0.775], ["Zr", 0.3748, 0.422, 0.5677], ["O", 0.2224, 0.9526, 0.573], ["O", 0.2506, 0.2665, 0.5764], ["O", 0.1125, 0.8394, 0.7868], ["O", 0.5965, 0.0771, 0.4873], ["O", 0.9025, 0.7337, 0.6765], ["O", 0.1294, 0.1199, 0.9886], ["O", 0.7508, 0.697, 0.919], ["O", 0.7025, 0.8256, 0.6687], ["O", 0.7711, 0.0258, 0.5438], ["O", 0.9576, 0.5294, 0.9114], ["O", 0.111, 0.6122, 0.7836], ["Zr", 0.6126, 0.9128, 0.5305], ["Zr", 0.9551, 0.4436, 0.6962], ["O", 0.7219, 0.2797, 0.6002], ["O", 0.292, 0.4836, 0.9483], ["O", 0.1548, 0.305, 0.8199], ["O", 0.8728, 0.3835, 0.8443], ["O", 0.3719, 0.2841, 0.8676], ["Zr", 0.7458, 0.8006, 0.8093], ["Zr", 0.8756, 0.3683, 0.9122], ["O", 0.752, 0.4325, 0.9544], ["O", 0.7381, 0.2023, 0.8957], ["O", 0.8226, 0.0662, 0.6386]]}, "structure_after_r2scan": {"lattice_angstrom": [[10.88, 0.0, 0.0], [0.0, 10.88, 0.0], [0.0, 0.0, 30.308]], "sites_fractional": [["Si", 0.978, 0.9729, 0.4533], ["Si", 0.2665, 0.2716, 0.4474], ["Si", 0.9995, 0.5031, 0.4368], ["Si", 0.1958, 0.709, 0.45], ["Si", 0.5047, 0.002, 0.4516], ["Si", 0.7945, 0.3053, 0.4533], ["Si", 0.4658, 0.4815, 0.454], ["Si", 0.7614, 0.7755, 0.4478], ["Si", 0.1297, 0.3727, 0.3994], ["Si", 0.3764, 0.1259, 0.4065], ["Si", 0.1151, 0.8691, 0.4056], ["Si", 0.3648, 0.6256, 0.4084], ["Si", 0.6258, 0.3827, 0.4101], ["Si", 0.8785, 0.1334, 0.4116], ["Si", 0.6241, 0.8839, 0.4026], ["Si", 0.8642, 0.6321, 0.4013], ["Si", 0.9991, 0.2449, 0.3593], ["Si", 0.2482, 0.9973, 0.3615], ["Si", 0.9967, 0.7509, 0.3575], ["Si", 0.2539, 0.5023, 0.3578], ["Si", 0.5052, 0.2509, 0.3615], ["Si", 0.7553, 0.0089, 0.3606], ["Si", 0.4968, 0.749, 0.3612], ["Si", 0.7428, 0.5002, 0.3591], ["Si", 0.125, 0.125, 0.3141], ["Si", 0.375, 0.375, 0.3141], ["Si", 0.125, 0.625, 0.3141], ["Si", 0.375, 0.875, 0.3141], ["Si", 0.625, 0.125, 0.3141], ["Si", 0.875, 0.375, 0.3141], ["Si", 0.625, 0.625, 0.3141], ["Si", 0.875, 0.875, 0.3141], ["Si", 0.0, 0.0, 0.2692], ["Si", 0.25, 0.25, 0.2692], ["Si", 0.0, 0.5, 0.2692], ["Si", 0.25, 0.75, 0.2692], ["Si", 0.5, 0.0, 0.2692], ["Si", 0.75, 0.25, 0.2692], ["Si", 0.5, 0.5, 0.2692], ["Si", 0.75, 0.75, 0.2692], ["Si", 0.125, 0.375, 0.2244], ["Si", 0.375, 0.125, 0.2244], ["Si", 0.125, 0.875, 0.2244], ["Si", 0.375, 0.625, 0.2244], ["Si", 0.625, 0.375, 0.2244], ["Si", 0.875, 0.125, 0.2244], ["Si", 0.625, 0.875, 0.2244], ["Si", 0.875, 0.625, 0.2244], ["Si", 0.0, 0.25, 0.1795], ["Si", 0.25, 0.0, 0.1795], ["Si", 0.0, 0.75, 0.1795], ["Si", 0.25, 0.5, 0.1795], ["Si", 0.5, 0.25, 0.1795], ["Si", 0.75, 0.0, 0.1795], ["Si", 0.5, 0.75, 0.1795], ["Si", 0.75, 0.5, 0.1795], ["Si", 0.125, 0.125, 0.1346], ["Si", 0.375, 0.375, 0.1346], ["Si", 0.125, 0.625, 0.1346], ["Si", 0.375, 0.875, 0.1346], ["Si", 0.625, 0.125, 0.1346], ["Si", 0.875, 0.375, 0.1346], ["Si", 0.625, 0.625, 0.1346], ["Si", 0.875, 0.875, 0.1346], ["Si", 0.9946, 0.0021, 0.0905], ["Si", 0.2544, 0.2503, 0.0872], ["Si", 0.9995, 0.4969, 0.0881], ["Si", 0.2535, 0.7481, 0.0912], ["Si", 0.5037, 0.9967, 0.0869], ["Si", 0.7523, 0.2487, 0.0889], ["Si", 0.5004, 0.4955, 0.0906], ["Si", 0.7557, 0.749, 0.0873], ["Si", 0.1288, 0.3785, 0.0413], ["Si", 0.3785, 0.1218, 0.0404], ["Si", 0.1254, 0.8763, 0.0501], ["Si", 0.3779, 0.6214, 0.0465], ["Si", 0.622, 0.3704, 0.045], ["Si", 0.8746, 0.1245, 0.0418], ["Si", 0.636, 0.8754, 0.0399], ["Si", 0.8763, 0.6178, 0.0403], ["Si", 0.0269, 0.2259, 0.0], ["Si", 0.2237, 0.0117, 0.002], ["Si", 0.033, 0.7334, 0.0043], ["Si", 0.2379, 0.526, 0.9974], ["Si", 0.5239, 0.2302, 0.9961], ["Si", 0.7367, 0.0238, 0.9919], ["Si", 0.52, 0.7259, 0.0027], ["Si", 0.7165, 0.5126, 0.9984], ["Zr", 0.2033, 0.9404, 0.6503], ["O", 0.7269, 0.6138, 0.8326], ["O", 0.3688, 0.7729, 0.7878], ["O", 0.6215, 0.7381, 0.7582], ["O", 0.9375, 0.8757, 0.6082], ["O", 0.7259, 0.9951, 0.8209], ["O", 0.0518, 0.8975, 0.702], ["O", 0.1361, 0.7168, 0.886], ["O", 0.3151, 0.858, 0.8658], ["O", 0.5633, 0.5802, 0.6957], ["O", 0.8766, 0.8407, 0.8581], ["O", 0.0465, 0.0057, 0.4992], ["Zr", 0.2903, 0.7834, 0.9253], ["O", 0.0131, 0.6127, 0.5972], ["O", 0.3488, 0.5288, 0.7344], ["Zr", 0.9349, 0.708, 0.9055], ["Zr", 0.5469, 0.8927, 0.6326], ["Ti", 0.2976, 0.2216, 0.8187], ["O", 0.5004, 0.534, 0.5039], ["Zr", 0.3719, 0.4659, 0.8905], ["O", 0.7586, 0.5551, 0.5718], ["O", 0.3151, 0.44, 0.6291], ["O", 0.5839, 0.8054, 0.8476], ["O", 0.2656, 0.9938, 0.7171], ["O", 0.6013, 0.3619, 0.6629], ["Ti", 0.6831, 0.4394, 0.6158], ["O", 0.8791, 0.5741, 0.7386], ["Zr", 0.8618, 0.9285, 0.6855], ["O", 0.0412, 0.1079, 0.7654], ["O", 0.5683, 0.4554, 0.874], ["O", 0.867, 0.873, 0.4652], ["O", 0.0837, 0.3978, 0.6487], ["Zr", 0.2182, 0.7178, 0.8261], ["Zr", 0.211, 0.4532, 0.7749], ["O", 0.7971, 0.2681, 0.7786], ["O", 0.4471, 0.8071, 0.6824], ["Zr", 0.6395, 0.1899, 0.5438], ["O", 0.537, 0.5061, 0.5918], ["O", 0.2231, 0.759, 0.6247], ["O", 0.3759, 0.9974, 0.6435], ["Zr", 0.6111, 0.6484, 0.8863], ["O", 0.3531, 0.3105, 0.7729], ["O", 0.4605, 0.8991, 0.4883], ["O", 0.45, 0.7824, 0.9602], ["Zr", 0.6083, 0.6338, 0.5472], ["O", 0.2761, 0.0546, 0.8054], ["O", 0.98, 0.7954, 0.9594], ["Zr", 0.7335, 0.6635, 0.7085], ["O", 0.4928, 0.2878, 0.5492], ["O", 0.4854, 0.2871, 0.9479], ["O", 0.6943, 0.7891, 0.5813], ["Zr", 0.4324, 0.0821, 0.7042], ["O", 0.4171, 0.643, 0.8938], ["Ti", 0.8912, 0.0253, 0.5845], ["O", 0.7419, 0.2813, 0.5025], ["O", 0.2062, 0.2024, 0.4889], ["Zr", 0.2159, 0.27, 0.6408], ["O", 0.2319, 0.767, 0.4974], ["Zr", 0.1705, 0.5759, 0.6275], ["Zr", 0.8599, 0.6946, 0.6102], ["Zr", 0.4906, 0.3988, 0.7164], ["O", 0.2708, 0.5858, 0.5645], ["O", 0.5848, 0.048, 0.6666], ["O", 0.2481, 0.9333, 0.9571], ["O", 0.3597, 0.3784, 0.4687], ["Zr", 0.5545, 0.2139, 0.8897], ["O", 0.8481, 0.8139, 0.7512], ["Zr", 0.154, 0.1057, 0.5413], ["O", 0.9977, 0.1441, 0.5709], ["O", 0.4981, 0.0517, 0.8716], ["O", 0.7748, 0.0616, 0.7228], ["O", 0.8508, 0.3013, 0.6878], ["Zr", 0.0196, 0.7216, 0.7351], ["O", 0.956, 0.1325, 0.8539], ["Zr", 0.9708, 0.2519, 0.8026], ["O", 0.5972, 0.2498, 0.8234], ["O", 0.9779, 0.2721, 0.9522], ["O", 0.557, 0.0169, 0.578], ["O", 0.6071, 0.6112, 0.9835], ["O", 0.7946, 0.9893, 0.9436], ["O", 0.5742, 0.2171, 0.7253], ["O", 0.6867, 0.7356, 0.494], ["O", 0.0519, 0.3758, 0.7491], ["Zr", 0.6972, 0.4115, 0.8173], ["O", 0.1344, 0.1058, 0.6436], ["Ti", 0.1545, 0.9932, 0.7635], ["O", 0.0948, 0.5987, 0.4625], ["O", 0.6056, 0.4491, 0.7641], ["Zr", 0.7112, 0.1981, 0.6706], ["O", 0.5053, 0.0169, 0.7676], ["O", 0.9056, 0.4071, 0.4627], ["O", 0.1027, 0.6041, 0.6921], ["Zr", 0.8258, 0.0333, 0.8791], ["O", 0.7895, 0.5381, 0.6539], ["O", 0.2791, 0.5263, 0.8342], ["Zr", 0.4532, 0.6964, 0.7322], ["O", 0.4752, 0.7772, 0.567], ["O", 0.3566, 0.2468, 0.6865], ["Zr", 0.4493, 0.9274, 0.8261], ["Zr", 0.2893, 0.7775, 0.5579], ["O", 0.1549, 0.6522, 0.9841], ["O", 0.6251, 0.1236, 0.9813], ["Zr", 0.6699, 0.1265, 0.7755], ["Zr", 0.3729, 0.4192, 0.5653], ["O", 0.2214, 0.9523, 0.5728], ["O", 0.2493, 0.264, 0.5758], ["O", 0.1127, 0.8408, 0.7861], ["O", 0.5959, 0.0764, 0.4874], ["O", 0.8997, 0.7327, 0.676], ["O", 0.128, 0.1203, 0.9881], ["O", 0.7533, 0.6983, 0.9191], ["O", 0.7007, 0.8262, 0.6691], ["O", 0.771, 0.0254, 0.5439], ["O", 0.9599, 0.5304, 0.912], ["O", 0.114, 0.6132, 0.7822], ["Zr", 0.6138, 0.9106, 0.5297], ["Zr", 0.956, 0.442, 0.6962], ["O", 0.7207, 0.2777, 0.6006], ["O", 0.2864, 0.4808, 0.9488], ["O", 0.1544, 0.3061, 0.8214], ["O", 0.8746, 0.382, 0.8445], ["O", 0.3746, 0.2836, 0.8676], ["Zr", 0.7474, 0.7985, 0.8096], ["Zr", 0.8757, 0.3706, 0.913], ["O", 0.7499, 0.4374, 0.9535], ["O", 0.74, 0.2024, 0.8951], ["O", 0.8228, 0.0654, 0.6388]]}, "definitions": "The barrier for holes is the channel's valence edge less the insulator's, and that for electrons is the insulator's conduction edge less the channel's. By our own rule, the glass's valence edge passes over one filled level for every 20 anions, which in oxides usually puts it 0.2 to 0.7 eV under the highest, and with nitrogen can put it further. Its conduction edge passes over up to as many empty levels that are spread over fewer than ten atoms.", "run_times": ["r²SCAN and HSE06 on the channel's crystal in our DFT code (8 atoms): 26 s on 16 vCPUs (Intel Xeon).", "melt, quench and vibrations of the glass with PET-MAD, 6 runs (99 atoms): 1,673 to 2,534 s each on 4 vCPUs (AMD EPYC, Intel Xeon).", "r²SCAN relaxation of the glass in our DFT code, 6 runs (99 atoms): 88 to 442 s each on 16 vCPUs (AMD EPYC, Intel Xeon).", "levels of the glass in our DFT code, once with HSE06 and twice with dielectric-dependent PBE0, 6 runs (99 atoms): 208 to 513 s each on 16 vCPUs (AMD EPYC, Intel Xeon).", "melt and quench of the insulator on the channel with PET-MAD, 10 runs (215 atoms): 408 to 1,411 s each on 16 vCPUs (AMD EPYC, Intel Xeon).", "r²SCAN relaxation of the stack in our DFT code, 10 runs (215 atoms): 114 to 451 s each on 16 vCPUs (AMD EPYC, Intel Xeon)."]}